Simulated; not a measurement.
{"formula": "Co4B6O13", "space_group": "I-43m", "property": "electric field gradients and quadrupole couplings", "method": {"name": "r²SCAN+U (U = 2.3 eV on Co)", "program": "dft", "known_error": "In our tests on 74 crystals, none a known magnet or with a U, 83 quadrupole couplings lay typically 10% from the measured ones, but small ones can be far off, and in four salts with nearly degenerate d orbitals Fe's Mössbauer splittings were mostly 1.6 to 3 times too large."}, "notes": ["The gradients are for atoms at rest. Vzz is the tensor's principal value of largest size. A coupling is the size of eQVzz/h, for the isotope's tabulated quadrupole moment Q (Stone, IAEA, INDC(NDS)-0833, 2021). A site's number counts its element's sites in the structure's order.", "The gradients are those of the magnetic state, whose order, uneven filling of the orbitals or slight distortion can give a site a gradient or an asymmetry that the structure's symmetry forbids. Where it makes a site's atoms differ, the largest is given. An NQR line leaves out the hyperfine field of that order, which would split it.", "The remaining notes are on the crystal's structure and ground state.", "In our tests on oxides, the gap in r²SCAN with a U missed measured ones by 0.5 eV on average, and was about as often too wide as too narrow.", "r²SCAN+U can choose the wrong magnetic order, or give one to a crystal that really has none."], "caution": "Some of these results are doubtful; see the notes after them.", "values": {"sites": {"Co": {"Vzz_1e21_V_per_m2": 3.3, "asymmetry": 0.13, "isotope": "59Co", "quadrupole_coupling_size_MHz": 33.6, "highest_NQR_line_MHz": 7.18}, "B": {"Vzz_1e21_V_per_m2": -0.137, "asymmetry": 0.0, "Vzz_axis": "along ⟨100⟩", "isotope": "11B", "quadrupole_coupling_size_MHz": 0.135, "highest_NQR_line_MHz": 0.067}, "O1": {"Vzz_1e21_V_per_m2": -0.056, "asymmetry": 0.0, "isotope": "17O", "quadrupole_coupling_size_MHz": 0.035, "highest_NQR_line_MHz": 0.01}, "O2": {"Vzz_1e21_V_per_m2": -8.91, "asymmetry": 0.86, "isotope": "17O", "quadrupole_coupling_size_MHz": 5.51, "highest_NQR_line_MHz": 1.49}}}, "structure": {"cell": {"a": 7.488}, "sites": [["Co", "8c", 0.1536, 0.1536, 0.1536], ["B", "12d", 0.25, 0.5, 0], ["O", "2a", 0, 0, 0], ["O", "24g", 0.1408, 0.1408, 0.4171]], "relaxed_in": "r²SCAN+U (U = 2.3 eV on Co)", "starting_structure": "a measured one from the Crystallography Open Database"}, "ground_state": {"method": "r²SCAN+U", "program": "dft", "energy_above_hull_meV_per_atom": 0, "magnetic_order": "antiferromagnetic"}, "notes_on_the_results": {"notes": ["By Löwdin's projections, B's p orbital along the axis of Vzz holds 0.59 electrons, and the two across it 0.59 each on average. These counts move charge from anions to cations, so they compare only between sites with like neighbours, and to about 0.03 electron. So small an imbalance says little about the gradient.", "Where the asymmetry is near 1, Vzz's sign and axis say little.", "The remaining notes are on the crystal's structure and ground state.", "The electrons with a U may settle in several states, and this is the lowest that a search found in this cell."]}, "run_times": {"this_property": ["r²SCAN+U single point with electric field gradients (23 atoms, 6×6×6 k-mesh, spin-polarised): 30 s on 16 vCPUs (AMD EPYC).", "r²SCAN+U single point (23 atoms, 6×6×6 k-mesh, spin-polarised): 30 s on 16 vCPUs (AMD EPYC).", "Together these used 16 vCPU-minutes."]}}